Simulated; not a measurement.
{"formula": "Na2LiCrBr6", "space_group": "R3", "property": "band gap", "method": {"name": "HSE06, without phonons or spin–orbit coupling", "program": "dft", "known_error": "In our tests on 44 magnetic insulators of 3d metals, HSE06 missed the measured gap, mostly an edge of absorption, by 0.7 eV on average, and was usually too wide."}, "notes": ["The least direct gap is taken within one spin.", "HSE06's band edges were sought on its k-mesh, at points where the ground state's bands lie at or near their edges, and where its own levels pointed to a narrower gap. So a place that symmetry doesn't fix is usually taken from those bands, and is only rough.", "Excitations within a partly filled d shell can absorb light far below this gap.", "Coordinates of k are in the reciprocal axes of the conventional cell.", "The remaining notes are on the crystal's structure and ground state.", "r²SCAN+U+rVV10 can choose the wrong magnetic order, or give one to a crystal that really has none."], "caution": "The crystal's structure or ground state is in some doubt; see the notes after the results.", "values": {"band_gap_eV": 3.26, "gap_type": "indirect", "valence_top_at": "Γ", "conduction_bottom_at": "near k = (0.1, 0.34, 1.02)", "least_direct_gap_eV": 3.39, "least_direct_gap_at": "near k = (0.16, 0.18, 0.83)", "sizes_of_the_largest_moments_within_atomic_spheres_μB": {"Cr": 2.95}}, "structure": {"cell": {"a": 6.789, "c": 20.315}, "sites": [["Na", "3a", 0, 0, 0], ["Na", "3a", 0, 0, 0.4948], ["Li", "3a", 0, 0, 0.1669], ["Cr", "3a", 0, 0, 0.8245], ["Br", "9b", 0.0171, 0.7069, 0.8991], ["Br", "9b", 0.0086, 0.309, 0.7529]], "relaxed_in": "r²SCAN+U+rVV10 (U = 1 eV on Cr)", "starting_structure": "a calculated one from the Alexandria database"}, "ground_state": {"method": "r²SCAN+U+rVV10", "program": "dft", "energy_above_hull_meV_per_atom": 34, "band_gap_eV": 2.39, "magnetic_order": "ferromagnetic", "kind_of_order_is_decided_in_this_method": false}, "notes_on_the_results": {"notes": ["Both edges belong to the majority spin.", "The remaining notes are on the crystal's structure and ground state.", "The magnetic order is undecided, since the lowest states are too close to rank with confidence.", "The gap depends on the order: in r²SCAN+U+rVV10 and on the same k-points, another state, with opposed spins and no net moment, has a gap that is 0.06 eV wider."]}, "run_times": {"this_property": ["HSE06 single point with band energies (10 atoms, 25 k-points, bands at 8 k-points, spin-polarised): 51 s on 16 vCPUs (Intel Xeon)."]}}